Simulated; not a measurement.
{"formula": "Sc4CoNi2Rh", "space_group": "R-3m", "property": "magnetic moments under pressure", "method": {"name": "r²SCAN, from cells of slightly less and more volume with the shape and atoms relaxed, at 0 K", "program": "dft", "known_error": "In our tests of r²SCAN on three strongly magnetic metals, the net moment's fall with pressure was within 12% of the measured one in two of them, but three times too small in YFe₂, and in 29 crystals whose d ln m/d ln V was 1 or more, another meta-GGA found no magnetic order in half, and typically differed by a factor of two in the rest."}, "notes": ["The remaining notes are on the crystal's structure and ground state.", "r²SCAN puts the magnetic metals Cr, Fe and Co too low in energy beside many of their compounds, so one that has been made can seem unstable, most of all where that element is among its competing phases.", "r²SCAN can give a metal moments that are too large, or that the real one lacks, and can choose the wrong order."], "caution": "The crystal's structure or ground state is in some doubt; see the notes after the results.", "values": {"log_moment_slope_with_log_volume": 2.99, "hydrostatic_bulk_modulus_GPa": 111}, "structure": {"cell": {"a": 4.487, "c": 21.986}, "sites": [["Sc", "6c", 0, 0, 0.1237], ["Sc", "6c", 0, 0, 0.3738], ["Co", "3a", 0, 0, 0], ["Ni", "6c", 0, 0, 0.2498], ["Rh", "3b", 0, 0, 0.5]], "relaxed_in": "r²SCAN", "starting_structure": "a calculated one from the Alexandria database"}, "ground_state": {"method": "r²SCAN", "program": "dft", "energy_above_hull_meV_per_atom": 19, "magnetic_order": "ferromagnetic", "kind_of_order_is_decided_in_this_method": false}, "notes_on_the_results": {"notes": ["With 2% less and more volume (steps of 0.02 in ln V), and the shape and atoms relaxed, in the same magnetic order, the pressure changes by +2.29 and −2.14 GPa, which is a bulk modulus of 111 GPa. Each 1% of volume changes a by 0.33% and c by 0.34%.", "The integral of the spin density's size, which is 0.46 μB per atom, changes by −6.37% when squeezed and by +5.60% when stretched, so d ln m/d ln V is 2.99. The net moment changes by −0.137 and +0.101 μB per formula unit.", "The remaining notes are on the crystal's structure and ground state.", "The magnetic order is undecided, since the lowest states are too close to rank with confidence."]}, "run_times": {"this_property": ["r²SCAN relaxation in a fixed cell, 5 runs (8 atoms, 864 k-points, spin-polarised): from 14 s (2 steps) to 34 s (3 steps) on 16 vCPUs, summing to 2.0 min."]}}